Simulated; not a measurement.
{"subject": "Diffusion of one Pb adatom on Ti(0001)", "series": ["Adatoms on Ti(0001), in which the adatom changes", "Pb adatoms on metals' close-packed faces, in which the substrate's metal changes"], "substrate": "The cell has Ti₆₄ and one adatom, in 11.60 × 11.60 Å at 60°, and is 22.2 Å high. It was cut from the hcp crystal (a = 2.901 Å in PBEsol, and r²SCAN+rVV10's c/a of 1.580), with close-packed rows along x, and its lowest 32 atoms are held. In PBEsol the slab's moments of over 0.3 μB are all parallel. The clean slab was relaxed in each semilocal method, also from one random shake, which found nothing lower by over 0.02 eV. No other reconstruction was tried, whatever the real face does.", "method": {"PBEsol": "Plane-wave PAW in the DFT code, with a cutoff of 420 eV (the middle of a smooth one), 3 × 3 k-points centred on Γ, Gaussian smearing of 0.15 eV extrapolated to zero, and a dipole correction. Spin is collinear, with a free moment. Each site and saddle is converged to 0.03 eV/Å on DFT's own forces, and each saddle's DFT curvature along its path is negative or nearly zero, unless a doubt says otherwise. Forces had an SCF tolerance of 1e-6 eV an atom, which is looser than the default. Each energy had the default, and the program's search for lower electronic states. In a magnetic slab that search keeps the order of the slab's moments.", "r²SCAN+rVV10": "Converged in the same way at its own lattice constant (+0.9%), with a cutoff of 450 eV. Its points began at PBEsol's, and it had no search of its own for other sites or paths.", "RPBE": "Converged in the same way at its own lattice constant (+2.3%), with a cutoff of 420 eV. Its points began at PBEsol's, and it had no search of its own for other sites or paths.", "search": "The learned potential PET-MAD-S v1.6.0 and then PET-OMAD-S v1.0.0, corrected to this case's 14 PBEsol points, proposed the structures. From 6 unlike places it found 2 sites and traced 3 paths between sites, and 6 exchanges with one surface atom, of which DFT followed the lowest if it came within about 0.6 eV of the hops. Every energy here is DFT's, but which sites a saddle joins, and the stability of each point in other directions, rest on that corrected potential. An exchange that DFT didn't follow can still end far below the adatom's lowest site.", "left_out": "The energies have no zero-point or thermal part, and no spin–orbit coupling. The cell is neutral, and the surface has no defects but those named."}, "known_errors": ["Against 87 measured barriers on flat faces, mostly of metals, r²SCAN+rVV10's median error is 26% (0.08 eV), more often too high than too low, which misses our mark of 20%. Between cases that share an adatom or a substrate and differ by over 0.1 eV, it has the right order in 169 of 186 pairs, with a mean error of 47% of the mean difference. The measurements have errors too, and those of different laboratories sometimes differ severalfold. On the 67 that all three have, the median errors are 25% in r²SCAN+rVV10, 26% in PBEsol and 19% in RPBE.", "Against 26 measured adsorption energies of metal atoms, nearly all on metals, r²SCAN+rVV10's median error is 26% (0.53 eV; always guessing the measured median gives 15%), and it binds too strongly in 21. That misses our mark of 10%.", "A harder search from other starts, begun on another potential, was made for 24 random cases of this sort. It changed none of 31 barriers by over 0.03 eV, and 2 more had a value in only one of the searches. Rearranged structures are only met by chance, and it met one over 0.1 eV below the usual search's lowest in 1 of those cases. In one its lowest site was 1.6 eV (20%) higher.", "In 15 random cases on flat metals, two more layers with a finer k-mesh and more vacuum changed barriers by a mean of 0.01 eV (2% of their mean size) and at most 0.03 eV, and adsorption energies by a mean of 0.04 eV (1% or less of their mean size) and at most 0.14 eV. In 1 case the larger cell gave no barrier. In one more the two cells' lowest sites were unlike structures, 2.8 eV apart.", "In 11 random cases on flat metals, a wider cell changed barriers by a mean of 0.01 eV (3% of their mean size) and at most 0.07 eV, and adsorption energies by a mean of 0.04 eV (1% of their mean size) and at most 0.11 eV. In one more the two cells' lowest sites were unlike structures, 1.1 eV apart."], "meanings": "An adsorption energy is from the clean slab and the free atom, and is negative where the atom binds. A barrier for hopping is the highest saddle on the lowest route that was found from the adatom's lowest site to a copy of it, less that site's energy. A structure counts as rearranged, and not as a site, if an atom of the slab has left its place, or if the adatom lies over 2 Å below where it would touch the slab from above (by covalent radii).", "doubts": ["Some of these results are doubtful; see the notes after them."], "energies_eV": {"barrier for hopping, in the easiest direction": {"PBEsol": 0.036, "r²SCAN+rVV10": 0.072, "RPBE": 0.052}, "adsorption energy": {"PBEsol": -4.296, "r²SCAN+rVV10": -4.046, "RPBE": -3.54}}, "agreement_between_methods": ["The barrier for hopping spans 0.036 eV among these 3 methods, or 68% of their mean size.", "The adsorption energy spans 0.756 eV among these 3 methods, or 19% of their mean size.", "They agree on the sign of each energy that more than one of them gives."], "rates_per_second": {"about": "At 25, 100, 250 and 400 °C, for crossing one copy of that saddle from the site that its barrier counts from, by transition-state theory with no tunnelling or recrossing. Every method takes PBEsol's prefactors, which treat the adatom alone, on a held slab, as a quantum harmonic oscillator. The prefactors haven't been checked against measurements, and an error of 0.1 eV in a barrier changes a rate 49-fold at 25 °C and 5.6-fold at 400 °C.", "hopping, in the easiest direction": {"prefactor": "2.6e11, 2.6e11, 2.6e11, 2.6e11 (from vibrations of 0.4, 0.4 and 3.0 THz at the site, and 0.8 and 2.7 THz across the saddle)", "note": "The barrier is under 3 kT from 25 °C in PBEsol, r²SCAN+rVV10 and RPBE. The motion is then no longer by separate hops, and the rate is only a scale.", "PBEsol": "6.5e10, 8.6e10, 1.2e11, 1.4e11", "r²SCAN+rVV10": "1.6e10, 2.8e10, 5.3e10, 7.6e10", "RPBE": "3.5e10, 5.2e10, 8.3e10, 1.1e11", "fastest_over_slowest": "4.1, 3.1, 2.2, 1.9"}}, "routes_in_PBEsol": {"barrier for hopping, in the easiest direction": "Routes of this height span the whole plane. On the corrected potential one of them has 1 move, of 2.9 Å, and advances by (1.4, 2.5) Å."}, "sites_and_saddles_in_PBEsol": {"lowest site": {"place": "the site atop an atom", "nearest_neighbours_A": "1 Ti at 2.66", "height_over_the_clean_slab's_outermost_atom_A": 2.32, "most_displaced_atom_of_the_slab": "Ti, by 0.34 Å", "adatom's_Hirshfeld_moment_muB_along_the_top_layer's": 0.02, "change_in_the_work_function_eV": -0.1, "atoms_around_the_adatom_A": "Pb 0.00 0.00 0.00; Ti -0.01 0.00 -2.66; Ti 2.83 0.04 -2.25; Ti 1.44 2.44 -2.25; Ti 1.38 -2.49 -2.24; Ti -1.47 2.44 -2.24; Ti -1.40 -2.49 -2.24; Ti -2.86 0.04 -2.24"}, "saddle of the hop": {"energy_over_the_lowest_site_eV": 0.036, "place": "0.5 Å from an hcp hollow (above an atom of the second layer)", "nearest_neighbours_A": "1 Ti at 2.79, 1 Ti at 2.98, 1 Ti at 3.03", "height_over_the_clean_slab's_outermost_atom_A": 2.31, "most_displaced_atom_of_the_slab": "Ti, by 0.21 Å", "adatom's_Hirshfeld_moment_muB_along_the_top_layer's": 0.01, "change_in_the_work_function_eV": -0.03, "adatom's_rough_share_of_the_motion_along_the_path": 0.79, "atoms_around_the_adatom_A": "Pb 0.00 0.00 0.00; Ti -0.98 -0.68 -2.52; Ti 0.46 1.76 -2.35; Ti 1.85 -0.67 -2.31; Ti -2.42 1.78 -2.21; Ti 0.43 -3.19 -2.21"}}, "clean_surface": {"work_function_eV": {"PBEsol": 4.47, "r²SCAN+rVV10": 4.04, "RPBE": 4.0}, "top_layer's_d_band_centre_from_the_Fermi_level_eV": {"PBEsol": {"Ti": 1.05}}, "largest_Hirshfeld_moment_of_an_atom_muB": {"PBEsol": 0.77, "r²SCAN+rVV10": 1.68, "RPBE": 1.19}}, "free_atom": {"moment_muB": {"PBEsol": 2.0, "r²SCAN+rVV10": 2.0, "RPBE": 2.0}, "has_fractional_occupations_in": ["PBEsol"]}, "notes_on_the_results": {"doubts": ["For the lowest site, saddle of the hop and clean slab, the program warned in PBEsol that it couldn't confirm the electronic state as the lowest."]}, "run_times": ["r²SCAN+rVV10 relaxation of a bulk metal in the DFT code (2 atoms): 12 s on 8 vCPUs (AMD EPYC).", "r²SCAN+rVV10 relaxation of a clean slab (64 atoms): 1,138 s on 16 vCPUs (AMD EPYC).", "PBEsol relaxation of a bulk metal in the DFT code (2 atoms): 9 s on 8 vCPUs (AMD EPYC).", "PBEsol relaxation of a clean slab, 2 runs (64 atoms): 132 to 874 s each on 16 vCPUs (AMD EPYC).", "search for sites and paths on the learned potential PET-MAD-S v1.6.0 (65 atoms): 235 s on 8 vCPUs (AMD EPYC).", "PBEsol single points that steer the search in the DFT code, 4 runs (65 atoms): 13 to 16 s each on one H100.", "search for sites and paths on the learned potential PET-OMAD-S v1.0.0, corrected to the DFT points so far, 3 runs (65 atoms): 83 to 427 s each on 8 vCPUs (AMD EPYC, Intel Xeon).", "PBEsol points that settle a minimum, and its search for lower states, in the DFT code, 2 runs (65 atoms): 76 to 80 s each on one H100.", "PBEsol points that settle a saddle, and its search for lower states, in the DFT code (65 atoms): 73 s on one H100.", "PBEsol single point of a clean slab, with the search for lower states, in the DFT code (64 atoms): 888 s on 16 vCPUs (AMD EPYC).", "PBEsol states of a free atom in the DFT code (1 atoms): 67 s on 8 vCPUs (AMD EPYC).", "PBEsol single points for the adatom's vibrations in the DFT code, 2 runs (65 atoms): 30 to 36 s each on one H100.", "r²SCAN+rVV10 single point of a clean slab, with the search for lower states, in the DFT code (64 atoms): 332 s on 16 vCPUs (AMD EPYC).", "r²SCAN+rVV10 states of a free atom in the DFT code (1 atoms): 122 s on 8 vCPUs (AMD EPYC).", "r²SCAN+rVV10 points that settle a minimum, and its search for lower states, in the DFT code, 2 runs (65 atoms): 51 to 55 s each on one H100.", "r²SCAN+rVV10 points that settle a saddle, and its search for lower states, in the DFT code (65 atoms): 53 s on one H100.", "RPBE relaxation of a bulk metal in the DFT code (2 atoms): 9 s on 8 vCPUs (AMD EPYC).", "RPBE relaxation of a clean slab, 2 runs (64 atoms): 93 to 278 s each on 16 vCPUs (AMD EPYC).", "RPBE single point of a clean slab, with the search for lower states, in the DFT code (64 atoms): 273 s on 16 vCPUs (AMD EPYC).", "RPBE states of a free atom in the DFT code (1 atoms): 34 s on 8 vCPUs (AMD EPYC).", "RPBE points that settle a minimum, and its search for lower states, in the DFT code, 2 runs (65 atoms): 40 to 46 s each on one H100.", "RPBE points that settle a saddle, and its search for lower states, in the DFT code (65 atoms): 36 s on one H100."]}